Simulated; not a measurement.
{"formula": "La7Ru2Ge2", "space_group": "Imm2", "property": "optical response and colour of a metal", "method": {"name": "r²SCAN", "program": "dft", "known_error": "In our tests on 21 metals, its reflectance near 633 nm missed the measured one by 4 percentage points in the median, but by 19 to 28 in copper, TiN and AuAl₂, and in an earlier test by 38 in VN."}, "notes": ["The spectrum is that of independent particles, without local fields or spin–orbit coupling. The free electrons' damping isn't calculated, but taken as 0.1 eV. The transitions between bands are smeared by 0.1 eV, and their lifetimes, which would smooth peaks and dips, are left out.", "A reflectance is a flat surface's at normal incidence, and the colour is that of its mirror reflection in daylight. They and ε are means over polarisations. The film is free-standing and has that mean ε, and the sunlight is AM1.5G. The sphere is far smaller than the wavelength, and a value for a range is a mean over photon energy. The dip is the lowest clear local minimum from 390 to 750 nm, and its place is only rough.", "r²SCAN misplaces the f levels of La, so the transitions from or to them are unreliable.", "The lowest plasmon is taken as the first energy at which ε₁ rises through zero with an ε₂ under 2, or under 5 if that zero is sharp. The strongest peak of energy loss can lie far higher. Over 8 eV ε₁ often grazes zero, so the plasmon can be many eV wide, and another zero could have counted. Its energy hasn't been tested against measurement."], "structure": {"cell": {"a": 4.447, "b": 14.524, "c": 9.721}, "sites": [["La", "2a", 0, 0, 0], ["La", "4d", 0, 0.105, 0.4072], ["La", "4d", 0, 0.3201, 0.6499], ["La", "4d", 0, 0.3759, 0.2268], ["Ru", "2a", 0, 0, 0.6689], ["Ru", "2b", 0, 0.5, 0.6945], ["Ge", "4d", 0, 0.2325, 0.947]], "relaxed_in": "r²SCAN", "starting_structure": "a calculated one from the Alexandria database"}, "values": {"unscreened_plasma_energy_of_free_electrons_eV": 1.6, "least_unscreened_plasma_energy_over_polarisations_eV": 1.0, "polarisation_of_plasmon_and_onset": "along a", "lowest_plasmon_eV": 11.19, "interband_onset_eV": null, "reflectance_percent": {"450 nm": 54, "550 nm": 56, "633 nm": 57, "650 nm": 57}, "permittivity_at_633_nm": {"ε1": 2.3, "ε2": 27}, "dip_in_reflectance": {"wavelength_nm": 480, "reflectance_percent": 52}, "interband_ε2": {"0.5 eV": 63, "0.75 eV": 33, "1 eV": 27, "1.25 eV": 26, "1.5 eV": 31, "2 eV": 26, "3 eV": 18, "5 eV": 6.5}, "colour_CIELAB": {"L*": 80, "a*": 1, "b*": 2, "C*": 2}, "sunlight_absorbed_by_an_opaque_piece_percent": 44, "daylight_through_a_10_nm_film_percent": 19, "width_of_hyperbolic_range_eV": 0.0, "absorption_of_a_small_sphere_in_water_um2_per_um3": {"400 to 700 nm": 13, "700 to 1350 nm": 4.0}, "mean_interband_ε2_from_800_to_2500_nm": 32}, "ground_state": {"method": "r²SCAN", "program": "dft", "energy_above_hull_meV_per_atom": 97, "magnetic_order": "none"}, "notes_on_the_results": {"notes": ["The free electrons' plasma energy is 1.60 eV (2.1 along a, 1.5 along b and 1.0 along c). The plasmon is given for light polarised along a, where the crystal conducts best. That polarisation's ε₁ first rises through zero at 0.86 eV, but with an ε₂ of 24 that is too damped to count as a plasmon. The lowest zero that is sharp, or has little loss, is the plasmon at 11.19 eV.", "Up to 8 eV, the mean ε₂ of the transitions between bands has a local peak of 31 at 1.6 eV. For light polarised along a, the ε₂ of the transitions between bands is already over 1 at 0.3 eV, the lowest energy that is looked at, so no onset is given. A clear window, in which it stays under 1 just above the plasmon, is looked for only where the plasmon lies under 5 eV.", "At 633 nm, depending on the polarisation, it reflects 55% along a, 58% along b and 58% along c, a contrast of 4 points by the unrounded values.", "The absorption of a small sphere of it in water has no strong, clear peak between 0.5 and 5 eV, but rises to 81 μm² per μm³ by 5 eV. The sphere's plasmon needs ε₁ near −3.5 and a small ε₂.", "From 1.99 eV to 2.84 eV, ε₁ is negative for one polarisation and positive for another, and that is the widest of several such stretches. But to count as hyperbolic it has to be larger in size than ε₂ in both, and no such range is 0.05 eV wide. Within that stretch it comes nearest at 2.51 eV, where ε is 2.1 + 17i along a, −1.4 + 20i along b and −2.1 + 18i along c."]}, "run_times": {"this_property": ["r²SCAN single point with independent-particle optics (11 atoms, 225 k-points, 250 bands, k·p interpolation between the k-points): 4.2 min on 4 vCPUs (AMD EPYC)."]}}